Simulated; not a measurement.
{"step": "CH3CH2CH2CH3* → CH3CH2CH2CH2* + H*", "face": "Pt(111)", "about": "Part of a network of reactions for the thermal atomic layer deposition of Pt on itself. The slab was cut from the crystal at rev-vdW-DF2's lattice (a = 3.954 Å), and is 6.8 Å thick, with its lowest 50% of atoms held. In rev-vdW-DF2's tests of this slab with Cl, CO and an adatom, a finer k-mesh than the energies' moved an energy of adsorption by up to 0.02 eV (1.5%), a wider cell (where the site was the same) by 0.03 eV (1.7%), and more held layers by 0.04 eV (2.7%), where the percentages are of those energies' mean size.", "method": "Plane-wave PAW DFT in our DFT code. rev-vdW-DF2 made the structures and vibrations, from starts that learned potentials proposed, and r²SCAN+rVV10, optB88-vdW and RPBE are single points on those structures. optB88-vdW is close kin to rev-vdW-DF2, so their agreement shows little, and RPBE has no dispersion, so it binds large fragments too weakly. A star marks what is adsorbed. Each fragment is alone in its cell on a clean face, where a film that grows is crowded and rough. Energies are electronic, with no zero-point energy unless they say so. The slab is Pt76, with its lowest 38 atoms held, in a cell of 1.29 nm² by 25 Å, with a dipole correction. Its k-mesh is 2×2 shifted for structures and 3×3 shifted for energies, which are extrapolated from a Gaussian smearing of 0.2 eV. Each energy had a search for lower electronic states. rev-vdW-DF2's also tested for a magnet, and the other methods have spin only where it found one. Wavenumbers are with the slab held still, so by the reduced mass the stretch of a bond to one of its atoms is too low, by up to about half where that atom is much the lighter. Reactants and products are each at their lowest found, and apart, from runs that aren't among those timed here. Free molecules and solids were relaxed in rev-vdW-DF2 too, in cells and meshes of their own, and each method has one cutoff for them and the slab. Atoms count as bonded within 1.22 times the sum of their covalent radii plus 0.1 Å, and hollows of different stacking aren't told apart.", "search": "The learned potential PET-MAD began 18 scans and 40 guesses with the bonds half made, and refined the lowest, which it also tried at 24 other places. Another learned potential climbed from 32 copies of the lowest tops. DFT tried 3 of the lowest paths, and a lower one may exist. Moves between sites and conformers are taken to be faster than the step. One calculator jumped between all these structures, which is the likely cause of any warning on its trajectory's energy.", "known_errors": ["Against 15 barriers of small molecules on Ru, Rh, Ir and NiAl, derived from measurements (three are those of functionals that match molecular beams, one of them RPBE), the mean absolute error was 0.41 eV (46% of the mean size) in rev-vdW-DF2, 0.50 (55%) in r²SCAN+rVV10, 0.35 (39%) in optB88-vdW and 0.16 (18%) in RPBE. On average rev-vdW-DF2 put the 7 from the gas 0.56 eV (77%) too low, the 5 splittings on the surface 0.29 eV (31%) too low and the 3 recombinations 0.28 eV (22%) too high. In rev-vdW-DF2, 29 differences between them of over 0.2 eV (0.87 on average) were 58% off, and 86% had the right sign. So rev-vdW-DF2 missed our pass mark (0.2 eV and 25%, with differences under 50% off and 85% right in sign). RPBE met it. Trends between faces are barely tested. No measured case had a halogen, a precursor or a large ligand, or was on Mo or a silicide.", "A random 162 steps were searched again on PET-MAD alone, about three times as hard and from another seed. In rev-vdW-DF2 its top was over 0.1 eV lower (about 14% of a typical barrier) in 24, and that much higher in 11. Only 10 of the lower ones were converged saddles that lead to the products, and those were at most 0.5 eV lower.", "As a test of the program alone, VASP made r²SCAN+rVV10 single points on the same structures for 1099 steps of smaller fragments without spin. Its barriers differed from our DFT code's by a mean 0.004 eV (0.6% of their mean size), and by at most 0.03."], "outcome": "The top is a saddle that was converged on DFT's forces, with a negative curvature along its mode. DFT relaxations from its two sides gave the structures before and after it. Those could stop at 0.05 eV/Å, so either may be a shelf and no true minimum.", "top_above_the_reactants_eV": {"rev-vdW-DF2": 0.66, "r²SCAN+rVV10": 0.6, "optB88-vdW": 0.79, "RPBE": 0.88, "range": "0.28 eV, 38% of their mean size (0.19 eV without RPBE)"}, "top_above_the_free_molecule_eV": {"rev-vdW-DF2": 0.1, "r²SCAN+rVV10": -0.13, "optB88-vdW": 0.13, "RPBE": 1.24, "range": "1.37 eV, 342% of their mean size (0.26 eV without RPBE)", "signs": "differ"}, "reaction_energy_eV": {"rev-vdW-DF2": -0.1, "r²SCAN+rVV10": -0.25, "optB88-vdW": 0.0, "RPBE": 0.14, "range": "0.39 eV, 318% of their mean size (0.25 eV without RPBE)", "signs": "differ, but only by RPBE's"}, "rates": {"about": "By transition-state theory, at kT/h over the highest in free energy of the top and the two sides, with no tunnelling, diffusion or count of equivalent paths. Where two fragments meet, a constant is per site, and is to be multiplied by both coverages. The adsorbate's atoms vibrate harmonically on a rigid slab, with imaginary modes and those under 50 cm⁻¹ raised to that, which understates the entropy of what is loosely bound.", "°C": [200, 300, 400], "forward": {"rev-vdW-DF2_zero_point_change_to_the_top_eV": -0.12, "rev-vdW-DF2_prefactor_over_the_top_at_300_°C_per_s": "1.3e+12", "log10_rate_constant_per_s": {"rev-vdW-DF2": [6.2, 7.3, 8.0], "r²SCAN+rVV10": [7.0, 7.9, 8.5], "optB88-vdW": [4.9, 6.2, 7.1], "RPBE": [4.0, 5.4, 6.4], "range": [3.0, 2.5, 2.1], "range_without_RPBE": [2.1, 1.7, 1.4]}}, "backward": {"rev-vdW-DF2_zero_point_change_to_the_top_eV": 0.02, "rev-vdW-DF2_prefactor_over_the_top_at_300_°C_per_s": "1.4e+13", "log10_rate_constant_per_s": {"rev-vdW-DF2": [4.7, 6.2, 7.3], "r²SCAN+rVV10": [3.8, 5.5, 6.7], "optB88-vdW": [4.6, 6.1, 7.2], "RPBE": [5.1, 6.5, 7.5], "range": [1.3, 1.0, 0.8], "range_without_RPBE": [0.9, 0.7, 0.6]}}, "from_the_gas": {"about": "Of an ideal gas that is trapped at every collision, and then either leaves or takes this step, on 15 sites a nm².", "collisions_per_site_and_s_at_10_Pa": [11000.0, 9600.0, 8900.0], "log10_chance_per_collision": {"rev-vdW-DF2": [-3.6, -3.5, -3.4], "r²SCAN+rVV10": [-1.1, -1.5, -1.7], "optB88-vdW": [-3.9, -3.7, -3.6], "RPBE": [-15.7, -13.5, -11.9], "range": [14.6, 12.0, 10.2], "range_without_RPBE": [2.8, 2.2, 1.9]}}}, "in_rev-vdW-DF2": {"apart": {"CH3CH2CH2CH3*": "no bond to the slab", "CH3CH2CH2CH2*": "C to 1 Pt", "H*": "H to 3 Pt"}, "along_the_path": {"before": {"eV_against_the_top_on_the_structures_mesh": -0.69, "parting_C1–H4_Å": 1.11, "bonded": "no bond to the slab"}, "top": {"eV_against_the_top_on_the_structures_mesh": 0.0, "parting_C1–H4_Å": 1.53, "bonded": "C to 1 Pt; H to 1 Pt"}, "after": {"eV_against_the_top_on_the_structures_mesh": -0.57, "parting_C1–H4_Å": 2.56, "bonded": "C to 1 Pt; H to 3 Pt"}}, "at_the_top": {"bonds_to_the_slab_Å": {"C1–Pt(s)": [2.28], "H4–Pt(s)": [1.65]}, "own_bonds_Å": {"C1–C5": 1.51, "C5–C8": 1.52, "C8–C11": 1.52}, "bader_charge_e": 0.21, "bader_charges_e": {"C1": -0.1, "C5": 0.05, "C8": 0.04, "C11": 0.03}, "work_function_eV": {"clean": 5.95, "with_it": 5.19}, "d_band_centre_of_the_bonded_atoms_when_clean_eV": -2.18, "largest_move_of_a_slab_atom_Å": 0.17, "wavenumbers_cm-1": "928i 30 56 82 97 138 200 245 261 369 424 486 680 727 829 866 979 1002 1031 1067 1133 1161 1207 1248 1275 1335 1363 1372 1390 1395 1440 1441 1802 2635 2854 2892 2921 2936 2949 2984 3009 3011", "structure_Å": "C1 0.00 0.00 2.43; H2 -0.54 0.96 2.43; H3 0.97 0.17 2.94; H4 0.94 -0.58 1.38; C5 -0.79 -1.13 3.06; H6 -1.73 -1.29 2.50; H7 -1.10 -0.78 4.07; C8 -0.05 -2.46 3.20; H9 0.33 -2.76 2.19; H10 0.85 -2.32 3.82; C11 -0.93 -3.58 3.73; H12 -0.36 -4.52 3.81; H13 -1.33 -3.34 4.73; H14 -1.78 -3.76 3.06; Pt(s) 0.00 0.00 0.16"}}, "notes": ["In RPBE the reactant lies above the free molecule at this structure, so that method's rates here mean little.", "No barrier was sought between the gas and its adsorbed state."], "run_times": ["a search for a fragment's poses with the learned potential PET-MAD (90 atoms): 579 s on 16 vCPUs (AMD EPYC).", "a search for a step's saddles with the learned potential PET-MAD (90 atoms): 1,232 s on 16 vCPUs (Intel Xeon).", "rev-vdW-DF2 search for a saddle and its ends in our DFT code, with the learned potential PET-MAD choosing the steps (90 atoms): 1,119 s on 16 vCPUs (AMD EPYC).", "rev-vdW-DF2 relaxation of a slab in our DFT code (76 atoms): 85 s on 16 vCPUs (Intel Xeon).", "rev-vdW-DF2 single point on a slab in our DFT code, with a search for lower electronic states, 3 runs (76 to 90 atoms): 26 to 482 s each on 16 vCPUs (AMD EPYC).", "r²SCAN+rVV10 single point on a slab in our DFT code, with a search for lower electronic states, 2 runs (76 to 90 atoms): 201 to 554 s each on 16 vCPUs (AMD EPYC, Intel Xeon).", "optB88-vdW single point on a slab in our DFT code, with a search for lower electronic states, 2 runs (76 to 90 atoms): 106 to 108 s each on 16 vCPUs (AMD EPYC, Intel Xeon).", "RPBE single point on a slab in our DFT code, with a search for lower electronic states, 2 runs (76 to 90 atoms): 79 to 88 s each on 16 vCPUs (AMD EPYC, Intel Xeon).", "searches for saddles and their ends with a learned potential, and not DFT (90 atoms): 16 s on one shared H100.", "rev-vdW-DF2 force constants of an adsorbate by finite differences in our DFT code, 3 runs (90 atoms): 735 to 1,355 s each on 16 vCPUs (AMD EPYC, Intel Xeon)."]}